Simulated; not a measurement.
{"property": "capture of carriers at a defect's level", "host": "crystalline InGaZnO₄, with Ga and Zn ordered in rows", "formula": "InGaZnO4", "space_group": "P2/m", "defect": "P on a site of O", "symbol": "P_O", "level": "(+4/+3)", "lies_on": "site 4 of O's 4 kinds (3 In and 1 Zn at a mean 2.12 Å in the crystal)", "series": ["Capture at the levels of P_O in crystalline InGaZnO₄, with Ga and Zn ordered in rows", "Capture at the (+4/+3) level of P_O in crystalline InGaZnO₄, with Ga and Zn ordered in rows, alone and with a neighbouring defect", "Capture at the (+4/+3) level of defects on a site of O in crystalline InGaZnO₄, with Ga and Zn ordered in rows", "Capture at the (+4/+3) level of P on an anion's site, in several hosts"], "method": "Every value is calculated by DFT, and not measured, in our plane-wave PAW DFT code. Each is under its method's name: the screened hybrid HSE06; DD-r²SCAN, which is r²SCAN with a share of 1/ε∞ = 0.247 of unscreened exact exchange; the middle-range hybrid HISS; or plain r²SCAN, whose gap is too narrow. The cell has 168 sites, on r²SCAN's lattice, with one mean-value k-point and smooth cutoffs centred on 510 eV (HSE06 and HISS) and 540 eV (DD-r²SCAN and r²SCAN). Each charge's start came from a search of many sites, shapes and spins in r²SCAN and HSE06. HSE06 relaxed those starts. To find two states that a downhill path joins, one charge's structure is then given the other charge and relaxed. Each method relaxed both states at those spins, and followed each along the line through the minima, with closed shells kept unpolarised. Lower electronic states were searched for at both minima's structures, and not at the other points. The points take a looser SCF tolerance than the default, which moved a test's energy by under 0.2 meV. Where the carrier leaves its orbital on the defect, the difference of the two curves is extended as a straight line. Levels have Kumagai and Oba's correction (Phys. Rev. B 89, 195205), and count from that method's own band edges. The ions beyond the cell are added, as a second vibration that a point charge displaces, to the relaxation energies, Huang–Rhys factors, light, barriers and cross-sections. Cross-sections follow Alkauskas, Yan and Van de Walle (Phys. Rev. B 90, 075202), on each method's anharmonic curves. All take HSE06's electron–phonon coupling with the bands within 26 meV of the edge, uncorrected for the cell's charge, and a point charge's Sommerfeld factor at HSE06's harmonic mean mass. That analysis is by our own code. There is no spin–orbit coupling, dispersion term, vibrational entropy or narrowing of the gap by vibrations.", "lab_check": {"result": "This kind missed most of the marks that were set before it was compared with measurements. Only its levels passed. The figures are HSE06's, mostly for Si, Ge and GaN, and no gate oxide or silicon nitride was checked.", "levels": "Passed in HSE06 and DD-r²SCAN, and missed in the other two. 55 of 57 were found, and missed by 0.13 eV on average (10% of the gap), and by up to 0.67. DD-r²SCAN's missed by 0.13, HISS's by 0.18 and r²SCAN's by 0.28. Differences within a host missed by 0.14 eV, which is 90% of their mean size, though those over 0.2 eV had the right sign in 93% of pairs. The only three in oxides (Ga₂O₃ and ZnO) were all about 0.4 eV too shallow (34 to 71% of their depth). HSE06's gaps of GaN and AlN are 8% too narrow, and the other hybrids' 5 to 16% too wide. Oxides' gaps may be further off.", "relaxation_energies": "Missed. 20 were too large by 0.17 eV on average (53% of the measured mean), as an offset and not a factor, and the other hybrids' were larger still. In GaN about 0.07 eV of that comes from how the measured ones are defined. Changes within a host were good to 28%, and those over 0.1 eV had the right sign in 96% of pairs. Ten phonon energies were 37% too low, largely as they leave out the ions beyond the cell.", "light": "Missed. All 16 energies were too low, by 0.45 eV on average (17%; DD-r²SCAN's missed by 12% and HISS's by 11%) and by up to 1.3 in ZnO, though changes over 0.2 eV within a host all had the right sign. Ten widths in GaN were within 11% on average, but their order was unreliable.", "cross_sections": "Missed badly. 30 of 44 got a value. The 16 that release under three times their relaxation energy were off by a median factor of 10, and by up to 10⁵. The other 14 were off by a median factor of about 6,000, and by up to 10¹⁰ or more, nearly all too low, as were all 7 at attractive centres.", "barriers": "Missed. The cross-sections' own had a value for only 11, which missed by 0.02 eV on average, or as much as their size. Of the 16 classical barriers on the curves, 8 were under 0.1 eV, and the rest were 0.12 to 2.3 eV. So a high barrier or a small cross-section here doesn't show that the real capture is slow."}, "known_error": "A random sample, of 69 levels of 25 defects, was repeated in HSE06 in a cell about twice as large, at one k-point. In gaps over 2 eV the levels moved by 0.3% of the gap on average, the relaxation energies by 1.5% of their mean and the barriers by 5% of theirs. In narrower gaps those were 1.3%, 7% and 27%, the last mostly in a few cases. Cross-sections typically moved under twofold, but at worst by over 10⁵ (in Ge). By the later, fuller set of those repeats, about one in nine distances between the minima, and one in seven Huang–Rhys factors, moved by 10% or more. Searching 26 crossings in all coordinates changed their barriers by about 20% of their mean, and lowered 5 by over 0.1 eV. In a small cell, VASP's HSE06 repeated 172 sums of the two relaxation energies to 0.3% of their mean in the wider gaps, and to 0.5% in the narrower. In one more it ended in another electronic state, and was 55% higher. A barrier that rests on an extended curve is rough. Searching 47 defects again, with three times the random moves, found a state that was over 0.1 eV lower at 5 of their 154 stable charges (3%), all in oxides.", "definitions": "Q is the mass-weighted distance along the straight line from the higher charge's minimum (x = 0) to the lower's (x = 1). A charge's relaxation energy is its energy at the other's structure above its own minimum. Its phonon energy is from the cell's curvature along Q about that minimum, and its Huang–Rhys factor counts the phonons in its relaxation. A barrier on the curves is the least classical energy at which the two states meet, with the carrier at its band's edge. Tunnelling or a crossing off the line can make a real activation energy far lower, and a repulsive centre's field adds to it. Marcus's is (released − λ)²/4λ, for the mean relaxation energy λ, where the two are within twofold. A capture is inverted if it releases more than the final charge's relaxation energy. Light's energies are vertical ones, between the level and that band's edge. They're given where they lie in the gap and both charges keep the carrier on the defect, and don't show that it glows. A width is at half height, for a Gaussian. It takes one vibration along the line for all those in the cell, and so is narrower than they would give wherever soft and stiff ones both take part. A cross-section is for direct capture by many phonons alone, into one final structure, and is the coefficient over √(3kT/m), with the density-of-states mass. It leaves out capture through excited or hydrogen-like states, other vibrations, Auger capture and light, so a real one can be far larger. The carrier is taken to be in its band, though many oxides trap holes by themselves. A host's atom between the sites, with an empty site beside it, has sometimes just swung aside by about 1 Å, with its bonds whole. A small v is a vacancy.", "notes_with_values_in_HSE06_unless_they_name_another_method": ["Some of these results are doubtful; see the notes after them."], "band_gap_eV": {"HSE06": 3.02, "DD-r²SCAN": 4.08, "HISS": 4.04, "r²SCAN": 1.79}, "level_above_valence_band_eV": {"HSE06": 1.86, "DD-r²SCAN": 2.54, "HISS": 2.57, "r²SCAN": 0.89}, "distance_between_the_minima_u½Å": {"HSE06": 7.57, "DD-r²SCAN": 7.7, "HISS": 7.66, "r²SCAN": 7.81}, "longest_move_of_an_atom_Å": {"HSE06": 0.85, "DD-r²SCAN": 0.87, "HISS": 0.85, "r²SCAN": 0.88}, "part_of_each_relaxation_energy_from_ions_beyond_the_cell_eV": 0.26, "states": [{"charge": 4, "net_spin_μB": 1, "structure_in_HSE06": "One In lies between the sites, with 4 O at 2.05 to 2.12 Å, 1 P at 2.42 Å, 2 Zn at 2.94 to 3.00 Å and 1 Ga at 2.96 Å. One P lies between the sites, with 3 O at 1.56 to 1.59 Å and 1 In at 2.42 Å. A 6-fold site of In is empty, 1.01 Å from the In and 1.42 Å from the P. A 4-fold site of O is empty, 2.66 Å from the In and 2.32 Å from the P. The two empty sites are 2.17 Å apart. Those two atoms are 2.42 Å apart. Of the host's other atoms, these have drawn apart: In–O from 2.15 to 2.85 Å.", "relaxation_energy_eV": {"HSE06": 1.24, "DD-r²SCAN": 1.36, "HISS": 1.44, "r²SCAN": 1.1}, "phonon_energy_meV": {"HSE06": 19, "DD-r²SCAN": 20, "HISS": 20, "r²SCAN": 19}, "Huang_Rhys_factor": {"HSE06": 55.0, "DD-r²SCAN": 58.0, "HISS": 63.0, "r²SCAN": 48.0}}, {"charge": 3, "net_spin_μB": 0, "structure_in_HSE06": "One In lies between the sites, with 4 O at 2.05 to 2.13 Å, 1 P at 2.40 Å, 2 Zn at 2.94 to 3.00 Å and 1 Ga at 2.97 Å. One P lies between the sites, with 3 O at 1.57 to 1.59 Å and 1 In at 2.40 Å. A 6-fold site of In is empty, 1.00 Å from the In and 1.41 Å from the P. A 4-fold site of O is empty, 2.68 Å from the In and 2.37 Å from the P. The two empty sites are 2.17 Å apart. Those two atoms are 2.40 Å apart. Of the host's other atoms, these have drawn together: In–Zn from 3.57 to 2.87 Å and In–Zn from 3.54 to 2.83 Å. Of the host's other atoms, these have drawn apart: In–O from 2.15 to 2.86 Å.", "relaxation_is_a_rough_one_from_an_extended_curve_in": "HSE06 and r²SCAN", "relaxation_energy_eV": {"HSE06": 1.03, "DD-r²SCAN": 1.08, "HISS": 1.17, "r²SCAN": 0.95}, "phonon_energy_meV": {"HSE06": 20, "DD-r²SCAN": 20, "HISS": 20, "r²SCAN": 20}, "Huang_Rhys_factor": {"HSE06": 42.0, "DD-r²SCAN": 45.0, "HISS": 49.0, "r²SCAN": 38.0}}], "electron_capture": {"reaction": "P_O(+4) + e⁻ → P_O(+3)", "centre": "attractive", "energy_released_eV": {"HSE06": 1.16, "DD-r²SCAN": 1.54, "HISS": 1.48, "r²SCAN": 0.9}, "barrier_rests_on_an_extended_curve_in": "HSE06, DD-r²SCAN, HISS and r²SCAN", "barrier_on_the_curves_eV": {"HSE06": 0.01, "HISS": 0.06, "r²SCAN": 0.0}, "Marcus's_barrier_eV": {"HSE06": 0.0, "DD-r²SCAN": 0.02, "HISS": 0.01, "r²SCAN": 0.0}, "emitted_light_eV": {"DD-r²SCAN": 0.47, "HISS": 0.3}, "its_width_at_0_K_eV": {"DD-r²SCAN": 0.33}, "absorbed_light_that_frees_the_carrier_eV": {"HSE06": 2.4, "DD-r²SCAN": 2.9, "HISS": 2.92}, "doubts_on_the_cross_section": "A value over 1.7e-13 cm² passes what s-wave scattering allows at 300 K, so it only shows that the capture is very fast.", "direct_multiphonon_cross_section_at_300_K_cm²": {"HSE06": 1.3e-11, "DD-r²SCAN": 5.3e-13, "HISS": 3.8e-12, "r²SCAN": 2.2e-11}, "its_range_among_the_hybrids_in_decades": 1.4, "in_HSE06": {"coupling_eV_per_u½Å": 0.083, "coupling_taken_at": "P_O(+3)", "Sommerfeld_factor_at_300_K": 27.0, "coefficient_at_300_K_cm³_per_s": 0.00031, "cross_section_cm²": {"150 K": 2.7e-11, "450 K": 8.6e-12}, "its_activation_energy_near_300_K_eV": -0.03}}, "hole_capture": {"reaction": "P_O(+3) + h⁺ → P_O(+4)", "centre": "repulsive", "energy_released_eV": {"HSE06": 1.86, "DD-r²SCAN": 2.54, "HISS": 2.57, "r²SCAN": 0.89}, "barrier_on_the_curves_eV": {"r²SCAN": 0.02}, "Marcus's_barrier_eV": {"HSE06": 0.12, "DD-r²SCAN": 0.36, "HISS": 0.3, "r²SCAN": 0.0}, "emitted_light_eV": {"HSE06": 0.62, "DD-r²SCAN": 1.18, "HISS": 1.12}, "its_width_at_0_K_eV": {"HSE06": 0.4, "DD-r²SCAN": 0.41, "HISS": 0.42}, "absorbed_light_that_frees_the_carrier_eV": {"DD-r²SCAN": 3.62, "HISS": 3.74}, "doubts_on_the_cross_section": "In HSE06 the curves cross close to the minimum at which the coupling was taken, where a coupling that is linear in the move vanishes, so the cross-section may be off tenfold or more, mostly by being too small. A point charge overstates the repulsion of so heavy or weakly screened a carrier.", "direct_multiphonon_cross_section_at_300_K_cm²": {"HSE06": "under 1e-24", "DD-r²SCAN": "under 1e-24", "HISS": "under 1e-24"}, "in_HSE06": {"coupling_eV_per_u½Å": 0.0028, "coupling_taken_at": "P_O(+3)", "Sommerfeld_factor_at_300_K": 6.7e-09}}, "agreement_between_methods": {"the_level_lies": {"in the gap's upper half": "HSE06, DD-r²SCAN and HISS", "in the gap's lower half": "r²SCAN"}, "the_lower_barrier_on_the_curves_is": {"the electron's": "HSE06, DD-r²SCAN and HISS", "neither, within 0.05 eV or both too high": "r²SCAN"}, "the_electron's_capture_is": {"inverted": "HSE06, DD-r²SCAN and HISS", "not inverted": "r²SCAN"}, "the_hole's_capture_is": {"inverted": "HSE06, DD-r²SCAN and HISS", "not inverted": "r²SCAN"}, "range_of_λ_among_the_hybrids_as_percent_of_its_mean": 14}, "atoms_in_HSE06": {"orbital_that_takes_the_carrier": "By Löwdin's projections at x = 0.5 and one k-point, which can make like atoms differ, it has 18% on In2 (mostly p), 18% on In3 (mostly p), 9% on Zn1 (mostly s) and 7% on O8 (mostly p), and 7% on the half of the atoms that is furthest from the defect.", "bonds_and_near_distances_that_change_most_Å_from_+4_to_+3": ["Zn1–O11 2.090 → 3.033", "In3–Zn1 3.698 → 2.833", "In2–Zn1 3.698 → 2.873", "O3–Zn1 2.028 → 2.273", "O10–Ga2 2.313 → 2.157", "Zn1–O9 1.892 → 1.987"], "columns": "atom | place at x = 0, in Å from the defect's middle | move to x = 1, in Å | moments at x = 0 and 1, in μB | Bader charges likewise", "nearest_atoms": ["P1 | 0.71 -0.37 1.02 | 0.05 -0.02 -0.02 | 0.05 0.00 | 2.47 2.48", "In1 | 0.23 -0.14 -1.34 | 0.04 -0.01 0.01 | 0.04 0.00 | 1.77 1.76", "O1 | 0.73 -1.93 0.99 | 0.04 -0.03 0.00 | 0.01 0.00 | -1.51 -1.51", "O2 | 2.09 0.40 1.01 | 0.05 -0.01 0.00 | 0.01 0.00 | -1.51 -1.51", "O3 | 0.35 -0.08 2.55 | 0.00 0.01 -0.04 | 0.00 0.00 | -1.50 -1.50", "O4 | 0.37 1.91 -1.43 | -0.01 0.00 0.00 | 0.03 0.00 | -1.28 -1.29", "O5 | -1.47 -1.29 -1.51 | 0.01 0.02 0.00 | 0.02 0.00 | -1.30 -1.30", "O6 | 0.25 -0.24 -3.43 | 0.01 0.00 0.01 | 0.00 0.00 | -1.34 -1.34", "O7 | 2.07 -1.18 -1.39 | 0.04 -0.02 -0.02 | 0.01 0.00 | -1.29 -1.30", "Zn1 | -1.44 0.81 2.85 | -0.17 0.14 -0.82 | 0.07 0.00 | 1.28 0.76", "In2 | -3.02 -0.23 -0.33 | 0.06 0.07 0.07 | 0.19 0.00 | 1.71 1.67", "In3 | -1.31 2.71 -0.32 | -0.03 -0.09 0.08 | 0.18 0.00 | 1.73 1.66", "Ga1 | 2.20 0.81 3.00 | -0.03 -0.02 0.01 | 0.00 0.00 | 2.00 2.00", "O8 | -2.90 1.65 -1.45 | -0.06 0.03 -0.03 | 0.08 0.00 | -1.31 -1.32", "O9 | -3.00 -0.26 2.77 | 0.01 0.04 0.09 | 0.03 0.00 | -1.33 -1.33", "O10 | -1.21 2.68 2.92 | -0.02 -0.06 0.07 | 0.02 0.00 | -1.33 -1.32", "O11 | -1.14 0.74 4.91 | 0.01 -0.01 0.10 | 0.00 0.00 | -1.33 -1.32", "Ga2 | -1.22 2.66 5.24 | -0.01 -0.06 -0.08 | 0.00 0.00 | 1.98 2.00"]}, "curves_in_HSE06": {"columns": "x | Q in u½Å | the cell's energy in eV above its own minimum, of P_O(+4) | of P_O(+3). Brackets mark a point that the curve leaves out, as one charge's electrons are changing their state there or before it, and a dash one that wasn't obtained.", "points": ["-0.60 | -4.57 | 2.694 | (3.608)", "-0.50 | -3.78 | 1.475 | (2.384)", "-0.37 | -2.82 | 0.633 | (1.527)", "-0.29 | -2.23 | 0.338 | (1.216)", "0.00 | 0.00 | 0.000 | (0.747)", "0.12 | 0.95 | 0.028 | 0.672", "0.25 | 1.89 | 0.092 | 0.597", "0.38 | 2.84 | 0.175 | 0.503", "0.50 | 3.78 | 0.272 | 0.387", "0.62 | 4.73 | 0.387 | 0.257", "0.75 | 5.67 | 0.532 | 0.132", "0.88 | 6.62 | 0.723 | 0.038", "1.00 | 7.57 | 0.976 | 0.000", "1.25 | 9.45 | 1.731 | 0.204", "1.41 | 10.70 | 2.476 | 0.636", "1.59 | 12.02 | 3.540 | 1.437", "1.76 | 13.29 | 4.935 | 2.645"]}, "host_crystal": {"primitive_cell_Å": ["6.6346 0.0248 0.0275", "-1.6479 2.8543 0.0000", "1.6985 0.9806 8.6074"], "supercell_matrix": [[-2, -3, 1], [0, 3, -1], [-1, -3, -1]], "nearest_image_Å": 13.2, "means_over_directions_in_r²SCAN": {"optical_permittivity": 4.05, "static_permittivity": 11.9, "mean_longitudinal_optical_phonon_meV": 70}, "masses_of_one_band_and_valley_in_HSE06": {"electron": {"density_of_states": 0.25, "harmonic_mean": 0.25}, "hole": {"density_of_states": 2.1, "harmonic_mean": 1.7}}}, "notes_on_the_results": {"notes_with_values_in_HSE06_unless_they_name_another_method": ["In P_O(+4), P has left its site.", "P_O(+4) is never the lowest charge (a negative U), by at least 0.76 eV: +5 and +1 are equal at 2.35 eV from the valence band's edge, though their lowest states and its own aren't all on one kind of site.", "In P_O(+3), P has left its site.", "P_O(+3) is never the lowest charge (a negative U), by at least 0.27 eV: +5 and +1 are equal at 2.35 eV from the valence band's edge, though their lowest states and its own aren't all on one kind of site.", "In HSE06, DD-r²SCAN, HISS and r²SCAN the charge correction of P_O(+4) is large or fits poorly, so the level is less sure.", "In HSE06, DD-r²SCAN, HISS and r²SCAN an atom moves by over 0.6 Å, so one straight vibration describes the change only roughly.", "In DD-r²SCAN and HISS the charge correction of P_O(+3) is large or fits poorly, so the level is less sure."]}, "run_times": ["HSE06 relaxation and search for lower electronic states in our DFT code, 3 runs (168 atoms): 23 to 32 s each on one H100.", "HSE06 in our DFT code: both charges' relaxations, the points of both curves, and the searches for lower electronic states (168 atoms): 256 s on one H100.", "HSE06 relaxation of the perfect supercell, and band edges in the primitive cell, in our DFT code (168 atoms): 20 s on one H200.", "HSE06 electron–phonon couplings with the band edges in our DFT code (168 atoms): 187 s on one H100.", "DD-r²SCAN in our DFT code: both charges' relaxations, the points of both curves, and the searches for lower electronic states (168 atoms): 308 s on one H100.", "DD-r²SCAN relaxation of the perfect supercell, and band edges in the primitive cell, in our DFT code (168 atoms): 27 s on one H200.", "HISS in our DFT code: both charges' relaxations, the points of both curves, and the searches for lower electronic states (168 atoms): 367 s on one H100.", "HISS relaxation of the perfect supercell, and band edges in the primitive cell, in our DFT code (168 atoms): 41 s on one H200.", "r²SCAN in our DFT code: both charges' relaxations, the points of both curves, and the searches for lower electronic states (168 atoms): 1,309 s on 32 vCPUs (AMD EPYC 9755).", "r²SCAN relaxation of the perfect supercell, and band edges in the primitive cell, in our DFT code (168 atoms): 18 s on 32 vCPUs (AMD EPYC)."]}